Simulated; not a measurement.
{"series": "A film of polar (Pca2₁) ZrO₂, at the polar bulk's lattice, between N-ended MoN(0001) electrodes", "what_changes": "the film's orientation", "about": "These values are gathered from the members' own records, and the series may have further members that aren't given here. A pair of members is compared in the methods that have both. The methods disagree on it if two put it in opposite orders, each by more than any stated margin, and it's otherwise too close to tell if one is within that margin. Signs are counted likewise. A percentage is null where the mean size is within the margin. Agreement between methods doesn't show that they're right.", "quantities": [{"quantity": "the electron barrier at the top electrode, with the polarisation pointing towards it, with HSE06's band edges, in eV", "methods_and_checks": ["Each is a shorted, periodic stack at 0 K, relaxed in r²SCAN+rVV10 in VASP from one domain, with interfaces that the learned potential PET-MAD proposed. The other methods are single points on that structure. The electrodes are strained onto the film, by amounts and in cells that can differ between members. An alloy is one ordered arrangement. A stack with an electrode of pure Fe, Co or Ni has collinear spin, and any other has no spin, even if it's magnetic. A barrier is the distance from the Fermi level to the film's band edge, extrapolated to its outermost cations along the straight line of the electrostatic potential at its middle's atoms, whose slope is the field. In a polar (001) fluorite that line is fitted with a tail from each face, which falls to 31% a plane, so its field is the one that the middle would have without the faces' distortions. The values with HSE06's edges are r²SCAN+rVV10's, moved by HSE06's shift of the edge in the film's bulk, so for one bulk their changes are r²SCAN+rVV10's own. These ideal interfaces miss our marks against measured ones, which are rough, oxidised and full of defects. Our 52 barriers with HSE06's edges are a mean of 0.6 eV (28%) off, counting three that we couldn't calculate as wholly wrong, and their changes between electrodes 0.47 eV (94%), with 71% of signs right. In GaN the Fermi level always came out too near the valence band, by up to 1.2 eV. In our own tests, HSE06 in the whole stack differed from its edges alone by a mean of 0.15 eV, and by up to 0.7 (25%). An electrode twice as thick moved two stacks' barriers by up to 0.07 eV (3%), and Quantum ESPRESSO matched VASP's PBEsol barriers to a mean of 0.01 eV (under 1%). Faces of nearly the same energy can have very different barriers, and the search can miss a lower one. Between HfO₂, Hf₀.₅Zr₀.₅O₂ and ZrO₂ on one electrode, beyond the usual shift between those films, 30% of the barriers differed by over 0.25 eV (14% of their mean), and the worst by 2.5 eV, which can reverse the change on switching. So such a difference may come from the face that was found, and not from the film or electrode."], "members": [{"member": "(001), 8 cation planes thick", "note": "Its cell has 27 Å², with an electrode strained by up to 8%. The film is reconstructed at the face that the polarisation points towards, which can move a barrier by several tenths of an eV. It has doubts on a distorted electrode.", "HSE06's edges on r²SCAN+rVV10's line-up": 3.78}, {"member": "(111), 6 cation planes thick", "note": "Its cell has 46 Å², with an electrode strained by up to 5%. It has doubts on a distorted electrode.", "HSE06's edges on r²SCAN+rVV10's line-up": 3.05}]}, {"quantity": "the electron barrier at the top electrode, with the polarisation pointing towards it, in eV", "methods_and_checks": ["Each is a shorted, periodic stack at 0 K, relaxed in r²SCAN+rVV10 in VASP from one domain, with interfaces that the learned potential PET-MAD proposed. The other methods are single points on that structure. The electrodes are strained onto the film, by amounts and in cells that can differ between members. An alloy is one ordered arrangement. A stack with an electrode of pure Fe, Co or Ni has collinear spin, and any other has no spin, even if it's magnetic. A barrier is the distance from the Fermi level to the film's band edge, extrapolated to its outermost cations along the straight line of the electrostatic potential at its middle's atoms, whose slope is the field. In a polar (001) fluorite that line is fitted with a tail from each face, which falls to 31% a plane, so its field is the one that the middle would have without the faces' distortions. These ideal interfaces miss our marks against measured ones, which are rough, oxidised and full of defects. Our 52 barriers with HSE06's edges are a mean of 0.6 eV (28%) off, counting three that we couldn't calculate as wholly wrong, and their changes between electrodes 0.47 eV (94%), with 71% of signs right. In GaN the Fermi level always came out too near the valence band, by up to 1.2 eV. In our own tests, HSE06 in the whole stack differed from its edges alone by a mean of 0.15 eV, and by up to 0.7 (25%). An electrode twice as thick moved two stacks' barriers by up to 0.07 eV (3%), and Quantum ESPRESSO matched VASP's PBEsol barriers to a mean of 0.01 eV (under 1%). Faces of nearly the same energy can have very different barriers, and the search can miss a lower one. Between HfO₂, Hf₀.₅Zr₀.₅O₂ and ZrO₂ on one electrode, beyond the usual shift between those films, 30% of the barriers differed by over 0.25 eV (14% of their mean), and the worst by 2.5 eV, which can reverse the change on switching. So such a difference may come from the face that was found, and not from the film or electrode."], "members": [{"member": "(001), 8 cation planes thick", "note": "Its cell has 27 Å², with an electrode strained by up to 8%. The film is reconstructed at the face that the polarisation points towards, which can move a barrier by several tenths of an eV. It has doubts on a distorted electrode.", "r²SCAN+rVV10": 3.37, "PBEsol": 2.96, "LDA": 2.93, "RPBE": 3.04, "TASK": 3.89}, {"member": "(111), 6 cation planes thick", "note": "Its cell has 46 Å², with an electrode strained by up to 5%. It has doubts on a distorted electrode.", "r²SCAN+rVV10": 2.64, "PBEsol": 2.25, "LDA": 2.24, "RPBE": 2.31, "TASK": 3.1}], "agreement": {"margin": 0.05, "all methods": {"on_each_member's_sign": {"agree": 2, "disagree": 0}, "on_each_pair's_order": {"agree": 1, "disagree": 0}}, "PBEsol against r²SCAN+rVV10": {"on_each_member's_sign": {"agree": 2, "disagree": 0}, "on_each_pair's_order": {"agree": 1, "disagree": 0}, "mean_difference": -0.4, "mean_absolute_difference_as_percent_of_the_mean_size": 13.3, "mean_absolute_difference_in_changes_between_members_as_percent_of_their_mean_size": 2.7}, "LDA against r²SCAN+rVV10": {"on_each_member's_sign": {"agree": 2, "disagree": 0}, "on_each_pair's_order": {"agree": 1, "disagree": 0}, "mean_difference": -0.42, "mean_absolute_difference_as_percent_of_the_mean_size": 14.0, "mean_absolute_difference_in_changes_between_members_as_percent_of_their_mean_size": 5.5}, "RPBE against r²SCAN+rVV10": {"on_each_member's_sign": {"agree": 2, "disagree": 0}, "on_each_pair's_order": {"agree": 1, "disagree": 0}, "mean_difference": -0.33, "mean_absolute_difference_as_percent_of_the_mean_size": 11.0, "mean_absolute_difference_in_changes_between_members_as_percent_of_their_mean_size": 0.0}, "TASK against r²SCAN+rVV10": {"on_each_member's_sign": {"agree": 2, "disagree": 0}, "on_each_pair's_order": {"agree": 1, "disagree": 0}, "mean_difference": 0.49, "mean_absolute_difference_as_percent_of_the_mean_size": 16.3, "mean_absolute_difference_in_changes_between_members_as_percent_of_their_mean_size": 8.2}}}, {"quantity": "the electron barrier at the top electrode, with the polarisation pointing away from it, with HSE06's band edges, in eV", "methods_and_checks": ["Each is a shorted, periodic stack at 0 K, relaxed in r²SCAN+rVV10 in VASP from one domain, with interfaces that the learned potential PET-MAD proposed. The other methods are single points on that structure. The electrodes are strained onto the film, by amounts and in cells that can differ between members. An alloy is one ordered arrangement. A stack with an electrode of pure Fe, Co or Ni has collinear spin, and any other has no spin, even if it's magnetic. A barrier is the distance from the Fermi level to the film's band edge, extrapolated to its outermost cations along the straight line of the electrostatic potential at its middle's atoms, whose slope is the field. In a polar (001) fluorite that line is fitted with a tail from each face, which falls to 31% a plane, so its field is the one that the middle would have without the faces' distortions. The values with HSE06's edges are r²SCAN+rVV10's, moved by HSE06's shift of the edge in the film's bulk, so for one bulk their changes are r²SCAN+rVV10's own. These ideal interfaces miss our marks against measured ones, which are rough, oxidised and full of defects. Our 52 barriers with HSE06's edges are a mean of 0.6 eV (28%) off, counting three that we couldn't calculate as wholly wrong, and their changes between electrodes 0.47 eV (94%), with 71% of signs right. In GaN the Fermi level always came out too near the valence band, by up to 1.2 eV. In our own tests, HSE06 in the whole stack differed from its edges alone by a mean of 0.15 eV, and by up to 0.7 (25%). An electrode twice as thick moved two stacks' barriers by up to 0.07 eV (3%), and Quantum ESPRESSO matched VASP's PBEsol barriers to a mean of 0.01 eV (under 1%). Faces of nearly the same energy can have very different barriers, and the search can miss a lower one. Between HfO₂, Hf₀.₅Zr₀.₅O₂ and ZrO₂ on one electrode, beyond the usual shift between those films, 30% of the barriers differed by over 0.25 eV (14% of their mean), and the worst by 2.5 eV, which can reverse the change on switching. So such a difference may come from the face that was found, and not from the film or electrode."], "members": [{"member": "(001), 8 cation planes thick", "note": "Its cell has 27 Å², with an electrode strained by up to 8%. The film is reconstructed at the face that the polarisation points towards, which can move a barrier by several tenths of an eV. It has doubts on a distorted electrode.", "HSE06's edges on r²SCAN+rVV10's line-up": 1.98}, {"member": "(111), 6 cation planes thick", "note": "Its cell has 46 Å², with an electrode strained by up to 5%. It has doubts on a distorted electrode.", "HSE06's edges on r²SCAN+rVV10's line-up": 3.36}]}, {"quantity": "the electron barrier at the top electrode, with the polarisation pointing away from it, in eV", "methods_and_checks": ["Each is a shorted, periodic stack at 0 K, relaxed in r²SCAN+rVV10 in VASP from one domain, with interfaces that the learned potential PET-MAD proposed. The other methods are single points on that structure. The electrodes are strained onto the film, by amounts and in cells that can differ between members. An alloy is one ordered arrangement. A stack with an electrode of pure Fe, Co or Ni has collinear spin, and any other has no spin, even if it's magnetic. A barrier is the distance from the Fermi level to the film's band edge, extrapolated to its outermost cations along the straight line of the electrostatic potential at its middle's atoms, whose slope is the field. In a polar (001) fluorite that line is fitted with a tail from each face, which falls to 31% a plane, so its field is the one that the middle would have without the faces' distortions. These ideal interfaces miss our marks against measured ones, which are rough, oxidised and full of defects. Our 52 barriers with HSE06's edges are a mean of 0.6 eV (28%) off, counting three that we couldn't calculate as wholly wrong, and their changes between electrodes 0.47 eV (94%), with 71% of signs right. In GaN the Fermi level always came out too near the valence band, by up to 1.2 eV. In our own tests, HSE06 in the whole stack differed from its edges alone by a mean of 0.15 eV, and by up to 0.7 (25%). An electrode twice as thick moved two stacks' barriers by up to 0.07 eV (3%), and Quantum ESPRESSO matched VASP's PBEsol barriers to a mean of 0.01 eV (under 1%). Faces of nearly the same energy can have very different barriers, and the search can miss a lower one. Between HfO₂, Hf₀.₅Zr₀.₅O₂ and ZrO₂ on one electrode, beyond the usual shift between those films, 30% of the barriers differed by over 0.25 eV (14% of their mean), and the worst by 2.5 eV, which can reverse the change on switching. So such a difference may come from the face that was found, and not from the film or electrode."], "members": [{"member": "(001), 8 cation planes thick", "note": "Its cell has 27 Å², with an electrode strained by up to 8%. The film is reconstructed at the face that the polarisation points towards, which can move a barrier by several tenths of an eV. It has doubts on a distorted electrode.", "r²SCAN+rVV10": 1.57, "PBEsol": 1.31, "LDA": 1.29, "RPBE": 1.37, "TASK": 1.93}, {"member": "(111), 6 cation planes thick", "note": "Its cell has 46 Å², with an electrode strained by up to 5%. It has doubts on a distorted electrode.", "r²SCAN+rVV10": 2.95, "PBEsol": 2.51, "LDA": 2.49, "RPBE": 2.57, "TASK": 3.44}], "agreement": {"margin": 0.05, "all methods": {"on_each_member's_sign": {"agree": 2, "disagree": 0}, "on_each_pair's_order": {"agree": 1, "disagree": 0}}, "PBEsol against r²SCAN+rVV10": {"on_each_member's_sign": {"agree": 2, "disagree": 0}, "on_each_pair's_order": {"agree": 1, "disagree": 0}, "mean_difference": -0.35, "mean_absolute_difference_as_percent_of_the_mean_size": 15.5, "mean_absolute_difference_in_changes_between_members_as_percent_of_their_mean_size": 13.0}, "LDA against r²SCAN+rVV10": {"on_each_member's_sign": {"agree": 2, "disagree": 0}, "on_each_pair's_order": {"agree": 1, "disagree": 0}, "mean_difference": -0.37, "mean_absolute_difference_as_percent_of_the_mean_size": 16.4, "mean_absolute_difference_in_changes_between_members_as_percent_of_their_mean_size": 13.0}, "RPBE against r²SCAN+rVV10": {"on_each_member's_sign": {"agree": 2, "disagree": 0}, "on_each_pair's_order": {"agree": 1, "disagree": 0}, "mean_difference": -0.29, "mean_absolute_difference_as_percent_of_the_mean_size": 12.8, "mean_absolute_difference_in_changes_between_members_as_percent_of_their_mean_size": 13.0}, "TASK against r²SCAN+rVV10": {"on_each_member's_sign": {"agree": 2, "disagree": 0}, "on_each_pair's_order": {"agree": 1, "disagree": 0}, "mean_difference": 0.425, "mean_absolute_difference_as_percent_of_the_mean_size": 18.8, "mean_absolute_difference_in_changes_between_members_as_percent_of_their_mean_size": 9.4}}}, {"quantity": "the upward polarisation in the film's middle, as a share of the bulk's at the same strain, after relaxing from the upward state", "methods_and_checks": ["Each is a shorted, periodic stack at 0 K, relaxed in r²SCAN+rVV10 in VASP from one domain, with interfaces that the learned potential PET-MAD proposed. The other methods are single points on that structure. The electrodes are strained onto the film, by amounts and in cells that can differ between members. An alloy is one ordered arrangement. A stack with an electrode of pure Fe, Co or Ni has collinear spin, and any other has no spin, even if it's magnetic. The barriers' changes on switching also miss our mark. Eight are a mean of 0.7 eV (130%) from measured ones, which is worse than guessing no change. SrRuO₃'s screening length on BaTiO₃ is 2.1 and 3.4 times two measured ones. An electrode twice as thick moved two stacks' changes by 0.05 eV (14 and 10%). Faces of nearly the same energy can have very different barriers, and the search can miss a lower one. Between HfO₂, Hf₀.₅Zr₀.₅O₂ and ZrO₂ on one electrode, beyond the usual shift between those films, 30% of the barriers differed by over 0.25 eV (14% of their mean), and the worst by 2.5 eV, which can reverse the change on switching. So such a difference may come from the face that was found, and not from the film or electrode."], "members": [{"member": "(001), 8 cation planes thick", "note": "Its cell has 27 Å², with an electrode strained by up to 8%. The film is reconstructed at the face that the polarisation points towards, which can move a barrier by several tenths of an eV. It has doubts on a distorted electrode.", "r²SCAN+rVV10": 1.37}, {"member": "(111), 6 cation planes thick", "note": "Its cell has 46 Å², with an electrode strained by up to 5%. It has doubts on a distorted electrode.", "r²SCAN+rVV10": 0.82}]}, {"quantity": "the top electrode's electron barrier with the polarisation pointing away from it, less that with it pointing towards it, in eV", "methods_and_checks": ["Each is a shorted, periodic stack at 0 K, relaxed in r²SCAN+rVV10 in VASP from one domain, with interfaces that the learned potential PET-MAD proposed. The other methods are single points on that structure. The electrodes are strained onto the film, by amounts and in cells that can differ between members. An alloy is one ordered arrangement. A stack with an electrode of pure Fe, Co or Ni has collinear spin, and any other has no spin, even if it's magnetic. A barrier is the distance from the Fermi level to the film's band edge, extrapolated to its outermost cations along the straight line of the electrostatic potential at its middle's atoms, whose slope is the field. In a polar (001) fluorite that line is fitted with a tail from each face, which falls to 31% a plane, so its field is the one that the middle would have without the faces' distortions. A cubic electrode on a perovskite starts from one registry in both polarities, and otherwise each polarity has its own lowest interfaces. A change in their bonding can outweigh the imperfect screening, and reverse the sign. The barriers' changes on switching also miss our mark. Eight are a mean of 0.7 eV (130%) from measured ones, which is worse than guessing no change. SrRuO₃'s screening length on BaTiO₃ is 2.1 and 3.4 times two measured ones. An electrode twice as thick moved two stacks' changes by 0.05 eV (14 and 10%). Faces of nearly the same energy can have very different barriers, and the search can miss a lower one. Between HfO₂, Hf₀.₅Zr₀.₅O₂ and ZrO₂ on one electrode, beyond the usual shift between those films, 30% of the barriers differed by over 0.25 eV (14% of their mean), and the worst by 2.5 eV, which can reverse the change on switching. So such a difference may come from the face that was found, and not from the film or electrode."], "members": [{"member": "(001), 8 cation planes thick", "note": "Its cell has 27 Å², with an electrode strained by up to 8%. The film is reconstructed at the face that the polarisation points towards, which can move a barrier by several tenths of an eV. It has doubts on a distorted electrode.", "r²SCAN+rVV10": -1.8, "PBEsol": -1.64, "LDA": -1.65, "RPBE": -1.67, "TASK": -1.96}, {"member": "(111), 6 cation planes thick", "note": "Its cell has 46 Å², with an electrode strained by up to 5%. It has doubts on a distorted electrode.", "r²SCAN+rVV10": 0.31, "PBEsol": 0.25, "LDA": 0.24, "RPBE": 0.26, "TASK": 0.34}], "agreement": {"margin": 0.05, "all methods": {"on_each_member's_sign": {"agree": 2, "disagree": 0}, "on_each_pair's_order": {"agree": 1, "disagree": 0}}, "PBEsol against r²SCAN+rVV10": {"on_each_member's_sign": {"agree": 2, "disagree": 0}, "on_each_pair's_order": {"agree": 1, "disagree": 0}, "mean_difference": 0.05, "mean_absolute_difference_as_percent_of_the_mean_size": 10.4, "mean_absolute_difference_in_changes_between_members_as_percent_of_their_mean_size": 10.4}, "LDA against r²SCAN+rVV10": {"on_each_member's_sign": {"agree": 2, "disagree": 0}, "on_each_pair's_order": {"agree": 1, "disagree": 0}, "mean_difference": 0.04, "mean_absolute_difference_as_percent_of_the_mean_size": 10.4, "mean_absolute_difference_in_changes_between_members_as_percent_of_their_mean_size": 10.4}, "RPBE against r²SCAN+rVV10": {"on_each_member's_sign": {"agree": 2, "disagree": 0}, "on_each_pair's_order": {"agree": 1, "disagree": 0}, "mean_difference": 0.04, "mean_absolute_difference_as_percent_of_the_mean_size": 8.5, "mean_absolute_difference_in_changes_between_members_as_percent_of_their_mean_size": 8.5}, "TASK against r²SCAN+rVV10": {"on_each_member's_sign": {"agree": 2, "disagree": 0}, "on_each_pair's_order": {"agree": 1, "disagree": 0}, "mean_difference": -0.065, "mean_absolute_difference_as_percent_of_the_mean_size": 9.0, "mean_absolute_difference_in_changes_between_members_as_percent_of_their_mean_size": 9.0}}}, {"quantity": "the top electrode's effective screening length, in Å", "methods_and_checks": ["Each is a shorted, periodic stack at 0 K, relaxed in r²SCAN+rVV10 in VASP from one domain, with interfaces that the learned potential PET-MAD proposed. The other methods are single points on that structure. The electrodes are strained onto the film, by amounts and in cells that can differ between members. An alloy is one ordered arrangement. A stack with an electrode of pure Fe, Co or Ni has collinear spin, and any other has no spin, even if it's magnetic. A barrier is the distance from the Fermi level to the film's band edge, extrapolated to its outermost cations along the straight line of the electrostatic potential at its middle's atoms, whose slope is the field. In a polar (001) fluorite that line is fitted with a tail from each face, which falls to 31% a plane, so its field is the one that the middle would have without the faces' distortions. The effective screening length is ε₀ times the barrier's change on switching, over the displacement field's. A cubic electrode on a perovskite starts from one registry in both polarities, and otherwise each polarity has its own lowest interfaces. A change in their bonding can outweigh the imperfect screening, and reverse the sign. The barriers' changes on switching also miss our mark. Eight are a mean of 0.7 eV (130%) from measured ones, which is worse than guessing no change. SrRuO₃'s screening length on BaTiO₃ is 2.1 and 3.4 times two measured ones. An electrode twice as thick moved two stacks' changes by 0.05 eV (14 and 10%). Faces of nearly the same energy can have very different barriers, and the search can miss a lower one. Between HfO₂, Hf₀.₅Zr₀.₅O₂ and ZrO₂ on one electrode, beyond the usual shift between those films, 30% of the barriers differed by over 0.25 eV (14% of their mean), and the worst by 2.5 eV, which can reverse the change on switching. So such a difference may come from the face that was found, and not from the film or electrode."], "members": [{"member": "(001), 8 cation planes thick", "note": "Its cell has 27 Å², with an electrode strained by up to 8%. The film is reconstructed at the face that the polarisation points towards, which can move a barrier by several tenths of an eV. It has doubts on a distorted electrode.", "r²SCAN+rVV10": -0.1}, {"member": "(111), 6 cation planes thick", "note": "Its cell has 46 Å², with an electrode strained by up to 5%. It has doubts on a distorted electrode.", "r²SCAN+rVV10": 0.056}]}, {"quantity": "the field along the polarisation, in MV/cm", "methods_and_checks": ["Each is a shorted, periodic stack at 0 K, relaxed in r²SCAN+rVV10 in VASP from one domain, with interfaces that the learned potential PET-MAD proposed. The other methods are single points on that structure. The electrodes are strained onto the film, by amounts and in cells that can differ between members. An alloy is one ordered arrangement. A stack with an electrode of pure Fe, Co or Ni has collinear spin, and any other has no spin, even if it's magnetic. A barrier is the distance from the Fermi level to the film's band edge, extrapolated to its outermost cations along the straight line of the electrostatic potential at its middle's atoms, whose slope is the field. In a polar (001) fluorite that line is fitted with a tail from each face, which falls to 31% a plane, so its field is the one that the middle would have without the faces' distortions. A cubic electrode on a perovskite starts from one registry in both polarities, and otherwise each polarity has its own lowest interfaces. A change in their bonding can outweigh the imperfect screening, and reverse the sign. The barriers' changes on switching also miss our mark. Eight are a mean of 0.7 eV (130%) from measured ones, which is worse than guessing no change. SrRuO₃'s screening length on BaTiO₃ is 2.1 and 3.4 times two measured ones. An electrode twice as thick moved two stacks' changes by 0.05 eV (14 and 10%). Faces of nearly the same energy can have very different barriers, and the search can miss a lower one. Between HfO₂, Hf₀.₅Zr₀.₅O₂ and ZrO₂ on one electrode, beyond the usual shift between those films, 30% of the barriers differed by over 0.25 eV (14% of their mean), and the worst by 2.5 eV, which can reverse the change on switching. So such a difference may come from the face that was found, and not from the film or electrode."], "members": [{"member": "(001), 8 cation planes thick", "note": "Its cell has 27 Å², with an electrode strained by up to 8%. The film is reconstructed at the face that the polarisation points towards, which can move a barrier by several tenths of an eV. It has doubts on a distorted electrode.", "r²SCAN+rVV10": 10.25, "PBEsol": 9.37, "LDA": 9.38, "RPBE": 9.51, "TASK": 11.16}, {"member": "(111), 6 cation planes thick", "note": "Its cell has 46 Å², with an electrode strained by up to 5%. It has doubts on a distorted electrode.", "r²SCAN+rVV10": -2.11, "PBEsol": -1.69, "LDA": -1.65, "RPBE": -1.73, "TASK": -2.29}], "agreement": {"margin": 0.3, "all methods": {"on_each_member's_sign": {"agree": 2, "disagree": 0}, "on_each_pair's_order": {"agree": 1, "disagree": 0}}, "PBEsol against r²SCAN+rVV10": {"on_each_member's_sign": {"agree": 2, "disagree": 0}, "on_each_pair's_order": {"agree": 1, "disagree": 0}, "mean_difference": -0.23, "mean_absolute_difference_as_percent_of_the_mean_size": 10.5, "mean_absolute_difference_in_changes_between_members_as_percent_of_their_mean_size": 10.5}, "LDA against r²SCAN+rVV10": {"on_each_member's_sign": {"agree": 2, "disagree": 0}, "on_each_pair's_order": {"agree": 1, "disagree": 0}, "mean_difference": -0.205, "mean_absolute_difference_as_percent_of_the_mean_size": 10.8, "mean_absolute_difference_in_changes_between_members_as_percent_of_their_mean_size": 10.8}, "RPBE against r²SCAN+rVV10": {"on_each_member's_sign": {"agree": 2, "disagree": 0}, "on_each_pair's_order": {"agree": 1, "disagree": 0}, "mean_difference": -0.18, "mean_absolute_difference_as_percent_of_the_mean_size": 9.1, "mean_absolute_difference_in_changes_between_members_as_percent_of_their_mean_size": 9.1}, "TASK against r²SCAN+rVV10": {"on_each_member's_sign": {"agree": 2, "disagree": 0}, "on_each_pair's_order": {"agree": 1, "disagree": 0}, "mean_difference": 0.365, "mean_absolute_difference_as_percent_of_the_mean_size": 8.8, "mean_absolute_difference_in_changes_between_members_as_percent_of_their_mean_size": 8.8}}}]}